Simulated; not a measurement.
{"formula": "Ba2NbWN5", "space_group": "Cmc2_1", "property": "electric field gradients and quadrupole couplings", "method": {"name": "r²SCAN", "program": "dft", "known_error": "In our tests on 74 crystals, 83 quadrupole couplings of various elements lay typically 10% from the measured ones, and within 25% four times in five, though small ones can be far off."}, "notes": ["The gradients are for atoms at rest. Vzz is the tensor's principal value of largest size. A coupling is the size of eQVzz/h, for the isotope's tabulated quadrupole moment Q (Stone, IAEA, INDC(NDS)-0833, 2021). A site's number counts its element's sites in the structure's order.", "Spin–orbit coupling is left out, which can move the gradients at and beside W. In our tests it moved some heavy elements' by next to nothing, and Bi's in Bi₂Se₃ by over half.", "We haven't compared a gradient at W with measurement, so the known error doesn't cover it.", "The remaining notes are on the crystal's structure and ground state.", "The gap in r²SCAN is typically 20 to 30% too narrow, by our tests."], "caution": "Some of these results are doubtful; see the notes after them.", "structure": {"cell": {"a": 3.374, "b": 15.657, "c": 11.48}, "sites": [["Ba", "4a", 0, 0.1148, 0], ["Ba", "4a", 0, 0.1362, 0.3577], ["Nb", "4a", 0, 0.2155, 0.6429], ["W", "4a", 0, 0.4423, 0.2332], ["N", "4a", 0, 0.0366, 0.6557], ["N", "4a", 0, 0.2919, 0.0411], ["N", "4a", 0, 0.328, 0.2787], ["N", "4a", 0, 0.329, 0.6733], ["N", "4a", 0, 0.498, 0.3684]], "relaxed_in": "r²SCAN", "starting_structure": "a calculated one from the Alexandria database"}, "values": {"sites": {"Ba1": {"Vzz_1e21_V_per_m2": -20.4, "asymmetry": 0.98, "isotope": "137Ba", "quadrupole_coupling_size_MHz": 117, "highest_NQR_line_MHz": 67.0}, "Ba2": {"Vzz_1e21_V_per_m2": 8.32, "asymmetry": 0.48, "isotope": "137Ba", "quadrupole_coupling_size_MHz": 47.5, "highest_NQR_line_MHz": 24.6}, "Nb": {"Vzz_1e21_V_per_m2": 8.03, "asymmetry": 0.9, "Vzz_axis": "at 84° to its shortest bond (to N)", "isotope": "93Nb", "quadrupole_coupling_size_MHz": 62.1, "highest_NQR_line_MHz": 9.64}, "W": {"Vzz_1e21_V_per_m2": -22.1, "asymmetry": 0.52}, "N1": {"Vzz_1e21_V_per_m2": 1.48, "asymmetry": 0.0, "isotope": "14N", "quadrupole_coupling_size_MHz": 0.733, "highest_NQR_line_MHz": 0.55}, "N2": {"Vzz_1e21_V_per_m2": 1.28, "asymmetry": 0.65, "isotope": "14N", "quadrupole_coupling_size_MHz": 0.63, "highest_NQR_line_MHz": 0.576}, "N3": {"Vzz_1e21_V_per_m2": 2.45, "asymmetry": 0.52, "isotope": "14N", "quadrupole_coupling_size_MHz": 1.21, "highest_NQR_line_MHz": 1.07}, "N4": {"Vzz_1e21_V_per_m2": -2.76, "asymmetry": 0.76, "isotope": "14N", "quadrupole_coupling_size_MHz": 1.36, "highest_NQR_line_MHz": 1.28}, "N5": {"Vzz_1e21_V_per_m2": -2.28, "asymmetry": 0.25, "isotope": "14N", "quadrupole_coupling_size_MHz": 1.13, "highest_NQR_line_MHz": 0.917}}}, "ground_state": {"method": "r²SCAN", "program": "dft", "energy_above_hull_meV_per_atom": 32, "magnetic_order": "none"}, "notes_on_the_results": {"notes": ["By Löwdin's projections, Nb's d orbitals hold 3.53 electrons, and dxy + dx²−y² − (dxz + dyz)/2 − dz² is +0.22, with z along the axis of Vzz. These counts move charge from anions to cations, so they compare only between sites with like neighbours, and to about 0.03 electron. A positive imbalance makes Vzz more positive, but uneven p orbitals, which aren't counted, often outweigh it.", "Where the asymmetry is near 1, Vzz's sign and axis say little."]}, "run_times": {"this_property": ["r²SCAN single point with electric field gradients (18 atoms, 144 k-points): 36 s on 4 vCPUs (AMD EPYC).", "r²SCAN single point (18 atoms, 144 k-points): 54 s on 4 vCPUs (AMD EPYC).", "Together these used 6.0 vCPU-minutes."]}}